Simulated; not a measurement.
{"kind": "the pinning of a ferroelectric domain wall by a point defect", "material": "GaN", "phase": "wurtzite (P6₃mc), whose non-polar parent has flat hexagonal layers. That phase is assumed, and needn't be the stable one, nor switch in practice", "condition": "on its own relaxed lattice", "wall": "180° wall on (21-30), an IDB* with a kink every 2½ cells, whose step moves those kinks", "defect": "Gd in place of Ga, neutral", "site": "at (0.333, 0.667, 0) of the non-polar parent's cell", "method": "Plane-wave PAW DFT at 0 K, with no applied field and no zero-point energy, in our DFT code, whose builds are named with the runs below. The main method is r²SCAN+rVV10, on whose forces the structures were relaxed. The periodic cell has 216 sites and two walls, and is 28 Å long. Its vectors are held at the clean cell's, midway through a step. The defect repeats every 8.4 Å along the wall, one to 87 Å², and every energy is for that area. One wall was put at 8 places, 1.0 Å apart. At each, the defect began on its own site, wherever the switching had carried that, and its diffusion wasn't searched. Deep in a domain the defect lies 8.7 Å or more from either wall. Each time DFT relaxed it, the learned potential PET-MAD then relaxed 11 shaken copies, and DFT tried the lowest other forms that it found, and those from the wall's other places, if any. A wall's stated distance leaves out any slide or lean of under a fifth of a step. At its lowest place, the host's moves and any empty site count from a clean cell whose wall lies only about there, which can shift them by 0.1 Å or more. A climbing elastic band joins each place to the next. It began on the clean wall's path, and on another too where PET-MAD found a lower one from other orders of the moving rows. The values in r²SCAN, PBEsol, LDA and HSE06 are single points on the main method's structures, stretched to each one's own lattice, which tend to agree better than separate relaxations would. Our DFT code's energies are on a shifted 2×2×1 k-mesh, at a cutoff of 540 eV (510 in HSE06). Its search for lower electronic states was on for each of those points, which were closed shells, without spin. Gd's 4f shell is held in the core, as in a 3+ ion.", "numerical_checks": "For 55 cases in AlN, GaN and ZnO, a cell of 1.5 or 2 times the area, with longer columns, changed 54 bindings by 0.012 eV on average (7% of their mean size, and 0.15 eV at most, though some under 0.04 eV rose by half or more), and one by 0.22 eV, or 46% (GaN's N vacancy with a charge of +3, which took another form in the wider cell). But the barrier through the defect, less the clean wall's, fell in 46 of the 47 that have one, on average by about 100% of its mean size, and in nine enough to change its sign. For three defects in PbTiO₃, at 2.25 times the area, those two changes were 27% and 87%. For six at HfO₂'s Pbca wall, at twice the area, they were 7% and 104%, and for a charged vacancy the second changed sign. At another of HfO₂'s (010) walls three bindings fell by 8 to 38%, most for a charged vacancy that had held the wall partway through a step. So barriers, and such bindings, hold only for the cell that is named. Other walls of fluorites, and the niobates, hadn't been compared so. In 16 cases VASP's bindings on the same structures differed by 4% on average. Three times as many shaken copies changed none of 15 defects in AlN, HfO₂ and PbTiO₃ by over 1 meV, but shakes can miss a lower form altogether. Only fluorites can have had such starts, and the method says if they did. ", "series": ["The 180° wall on (21-30), an IDB* with a kink every 2½ cells, whose step moves those kinks, in GaN, on its own relaxed lattice, with a defect at (0.333, 0.667, 0) of the non-polar parent's cell, in a supercell of 216 sites, changing the defect"], "lab_check": "No measured barrier or binding energy was found, nor any directly measured wall energy, so those are unchecked. The main method met five of six marks on walls' structure and gap, which were set beforehand. At GaN's (10-10) wall one domain's Ga layers lie 7.5 pm along c from the other's N layers, against a measured 8 ± 1 (7% less), and the wall expands by 4.7 pm, against 0 ± 4, which is the miss (1.7% of the planes' spacing; Labat et al., doi:10.1021/acsnano.5b03857). That plane is lower than (11-20), as is seen. The gap there is unchanged within 0.4%, where luminescence suggests a fall of 0.55% (arXiv:1607.04036). That met its mark only barely, so small changes of a gap shouldn't be trusted. In GaN with 31% Sc, the steps between facing columns are 2% larger for the metals, and 15% smaller for N, than those imaged in a film that its authors modelled at that share (arXiv:2312.08645).", "frame": "The wall lies in the xy plane, with the domain A above it and B below, and a step moves it upwards, so that B grows. From the non-polar parent, A's cations are shifted against its anions towards +x, and B's towards −x, and at a 90° wall both towards +z as well. A row is a line of atoms along x.", "meanings": "The binding energy is how far the lowest of the wall's places lies below the defect deep in the domain that it prefers. It's about zero or negative for a defect that repels the wall. The highest climb is the largest rise from any place to a later one as the wall passes, where steps beyond those calculated are taken to have the clean barrier.", "binding_energy_eV": {"r²SCAN+rVV10": 0.141, "r²SCAN": 0.126, "PBEsol": 0.135, "LDA": 0.155, "HSE06": 0.128}, "energy_deep_in_B_less_that_deep_in_A_eV": {"r²SCAN+rVV10": 0.0, "r²SCAN": 0.0, "PBEsol": 0.0, "LDA": 0.0, "HSE06": 0.0}, "clean_wall's_barrier_eV": {"r²SCAN+rVV10": 1.138, "r²SCAN": 1.135, "PBEsol": 1.095, "LDA": 1.146, "HSE06": 1.137}, "barrier_of_the_step_through_the_defect_upwards_and_downwards_eV": {"r²SCAN+rVV10": [0.837, 0.854], "r²SCAN": [0.845, 0.863], "PBEsol": [0.804, 0.82], "LDA": [0.835, 0.85], "HSE06": [0.854, 0.872]}, "highest_climb_to_pass_the_defect_upwards_and_downwards_eV": {"r²SCAN+rVV10": [1.376, 1.279], "r²SCAN": [1.354, 1.262], "PBEsol": [1.316, 1.23], "LDA": [1.392, 1.3], "HSE06": [1.362, 1.269]}, "agreement": "The methods agree on the sign of the defect's binding energy to the wall, and span 19% of the largest value. The methods agree on the sign of the barrier of the step through the defect, as the mean of its two directions, less the clean wall's, and span 10% of the largest value. The methods agree on the sign of the highest climb to pass the defect, in the harder direction, less the clean wall's barrier, and span 11% of the largest value.", "as_the_wall_passes": {"states": ["defect deep in A", "wall 3.5 Å below the defect", "top of band 1", "wall 2.4 Å below the defect", "top of band 2", "wall 1.4 Å below the defect", "top of band 3", "wall 0.3 Å below the defect", "top of band 4", "wall 0.7 Å above the defect", "top of band 5", "wall 1.7 Å above the defect", "top of band 6", "wall 2.8 Å above the defect", "top of band 7", "wall 3.8 Å above the defect", "defect deep in B"], "energies_eV": {"r²SCAN+rVV10": [0.0, -0.049, 1.121, 0.06, 1.133, -0.141, 0.984, -0.103, 0.734, -0.12, 1.159, 0.085, 1.235, 0.079, 1.158, -0.025, 0.0], "r²SCAN": [0.0, -0.049, 1.114, 0.058, 1.136, -0.126, 0.997, -0.085, 0.76, -0.102, 1.166, 0.084, 1.228, 0.077, 1.15, -0.025, 0.0], "PBEsol": [0.0, -0.042, 1.081, 0.053, 1.069, -0.135, 0.949, -0.103, 0.701, -0.118, 1.093, 0.075, 1.181, 0.069, 1.113, -0.022, 0.0], "LDA": [0.0, -0.045, 1.134, 0.059, 1.114, -0.155, 0.979, -0.121, 0.714, -0.136, 1.136, 0.082, 1.237, 0.076, 1.167, -0.023, 0.0], "HSE06": [0.0, -0.046, 1.114, 0.056, 1.141, -0.128, 0.999, -0.084, 0.769, -0.102, 1.175, 0.084, 1.234, 0.075, 1.151, -0.024, 0.0]}}, "in_r²SCAN+rVV10": {"clean_wall_energy_mJ_per_m2": 390, "single_domain": {"lattice_Å": {"a": 3.177, "c": 5.174}, "change_of_polarisation_as_the_wall_passes_by_Berry_phases_µC_per_cm2": 268.4}, "deep_in_A": {"Gd in place of Ga": {"distances_to_the_nearest_counter_ions_Å": [2.21, 2.21, 2.21, 2.23, 3.09], "Bader_charge": 1.9}, "furthest_move_of_a_host_atom": "N, by 0.30 Å"}, "deep_in_B": {"Gd in place of Ga": {"distances_to_the_nearest_counter_ions_Å": [2.2, 2.21, 2.21, 2.23, 3.09], "Bader_charge": 1.9}, "furthest_move_of_a_host_atom": "N, by 0.29 Å"}, "at_the_lowest_of_the_wall's_places": {"Gd in place of Ga": {"distances_to_the_nearest_counter_ions_Å": [2.2, 2.2, 2.2, 2.31, 2.84], "Bader_charge": 1.91}, "furthest_move_of_a_host_atom": "N, by 0.32 Å"}}, "from_the_last_filled_level_to_the_first_empty_one_on_the_k-mesh_deep_in_A_deep_in_B_and_at_the_lowest_place_eV": {"r²SCAN+rVV10": [3.41, 3.41, 3.38], "HSE06": [4.24, 4.24, 4.22], "with_the_walls_and_no_defect": {"r²SCAN+rVV10": 3.39, "HSE06": 4.23}}, "structure_in_r²SCAN+rVV10": {"about": "The atoms within 3.9 Å of the defect at the lowest of the wall's places, in Å from it.", "atoms": ["Gd 0.000 0.000 0.000", "N -0.473 2.106 0.411", "N -0.482 -1.377 1.648", "N 0.240 -0.648 -2.091", "N 2.311 0.002 -0.015", "N -2.841 0.025 0.047", "Ga 2.176 -0.607 -1.855", "Ga -2.382 1.906 0.379", "Ga -2.387 -1.241 1.489", "Ga 0.246 -3.045 1.113", "Ga 0.256 2.443 2.147", "Ga 0.236 3.121 -1.023", "Ga 0.247 -0.628 3.231", "Ga -0.440 -2.380 -2.255", "Ga -0.451 0.639 -3.275", "Ga 2.851 -1.188 1.387", "Ga 2.856 1.801 0.333", "Ga -3.009 -0.591 -1.826", "N -0.361 -3.507 -0.675", "N -0.392 1.193 3.495", "N 0.169 2.418 -2.857", "N 2.194 -2.991 1.060", "N 2.205 2.405 2.086", "N 2.199 -0.599 3.138", "N 2.213 3.021 -1.021"]}, "run_times": ["r²SCAN+rVV10 relaxation of the unit cell in our DFT code, with starts or steps proposed by the learned potential PET-MAD, and its Berry phases (4 atoms): 25 s on 8 vCPUs (AMD EPYC).", "r²SCAN+rVV10 relaxations and elastic bands of a clean wall in our DFT code, with starts or steps proposed by the learned potential PET-MAD (108 atoms): 1,706 s on 8 vCPUs (AMD EPYC).", "r²SCAN+rVV10 single points in our DFT code, with a search for lower electronic states (108 atoms): 219 s on 8 vCPUs (AMD EPYC).", "r²SCAN+rVV10 relaxations and elastic bands of the clean wall in the defect's cell, in our DFT code, with starts or steps proposed by the learned potential PET-MAD (216 atoms): 3,558 s on 32 vCPUs (AMD EPYC).", "r²SCAN+rVV10 relaxations of the defect with the wall at one place, in our DFT code, with starts or steps proposed by the learned potential PET-MAD, 10 runs (216 atoms): 183 to 464 s each on 16 vCPUs (AMD EPYC, Intel Xeon).", "r²SCAN+rVV10 relaxations in our DFT code, where the defect's forms at the wall's places differed, from each other's: 4 s on 16 vCPUs (AMD EPYC).", "r²SCAN+rVV10 elastic bands of one step of the wall, in our DFT code, with starts or steps proposed by the learned potential PET-MAD, 7 runs (216 atoms): 1,409 to 4,235 s each on 16 vCPUs (AMD EPYC, Intel Xeon).", "r²SCAN+rVV10 single points in our DFT code, with a search for lower electronic states, 2 runs (216 atoms): 608 to 4,957 s each on 16 vCPUs (AMD EPYC, Intel Xeon).", "r²SCAN relaxation of the unit cell in our DFT code, with starts or steps proposed by the learned potential PET-MAD, and its Berry phases (4 atoms): 25 s on 8 vCPUs (AMD EPYC).", "r²SCAN single points in our DFT code, with a search for lower electronic states, 2 runs (216 atoms): 405 to 2,877 s each on 16 vCPUs (AMD EPYC, Intel Xeon).", "PBEsol relaxation of the unit cell in our DFT code, with starts or steps proposed by the learned potential PET-MAD, and its Berry phases (4 atoms): 22 s on 8 vCPUs (AMD EPYC).", "PBEsol single points in our DFT code, with a search for lower electronic states, 2 runs (216 atoms): 394 to 3,627 s each on 16 vCPUs (AMD EPYC, Intel Xeon).", "LDA relaxation of the unit cell in our DFT code, with starts or steps proposed by the learned potential PET-MAD, and its Berry phases (4 atoms): 28 s on 8 vCPUs (AMD EPYC).", "LDA single points in our DFT code, with a search for lower electronic states, 2 runs (216 atoms): 319 to 1,628 s each on 16 vCPUs (AMD EPYC).", "HSE06 relaxation of the unit cell in our DFT code, with starts or steps proposed by the learned potential PET-MAD (4 atoms): 28 s on 8 vCPUs (AMD EPYC).", "HSE06 single points in our DFT code, with a search for lower electronic states (216 atoms): 190 s on one H200.", "HSE06 single points in our DFT code, with a search for lower electronic states (216 atoms): 398 s on one H100."]}